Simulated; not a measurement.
{"formula": "Zn2SnSiN4", "space_group": "Pmn2_1", "property": "point defect", "of": {"defect": "Si vacancy"}, "method": {"name": "r²SCAN supercell at one k-point, searched from several starting structures in PBEsol, corrected for its size, and set against HSE06's band edges", "program": "VASP 6.6.1, with our DFT code for the band edges and the permittivity, and pydefect 0.10.1 for the correction"}, "notes": ["Charges from +2 to −4 were calculated, in a supercell of 64 atoms whose images lie 10.0 Å apart. There, at one mean-value k-point, away from Γ, VASP relaxed 57 defect structures with PBEsol, and then, with r²SCAN, the best at each charge that the defect held. A relaxation stops, often at its first step in the second functional, once it is predicted to gain under 4 meV more in the first or 8 meV in the second, and that gain is counted. One that runs out of steps may have up to 50 meV left. The size correction (after Kumagai and Oba) uses a static permittivity of 9.6 to 11.1 by axis.", "At a charge of −2 or above, the vacancy's holes can bond the anions around it in many ways. So further starting structures brought those anions together, or moved one towards the empty site. The most promising new structures, if any, were also relaxed in r²SCAN, and count where it finds them clearly lower. A still lower one isn't ruled out.", "The remaining notes are on the crystal's structure and ground state.", "The gap in r²SCAN is typically 20 to 30% too narrow, by our tests."], "caution": "Some of these results are doubtful; see the notes after them.", "structure": {"cell": {"a": 6.348, "b": 5.623, "c": 5.256}, "sites": [["Zn", "4b", 0.2486, 0.1654, 0], ["Sn", "2a", 0, 0.347, 0.5001], ["Si", "2a", 0, 0.6733, 0.0013], ["N", "2a", 0, 0.3771, 0.8934], ["N", "2a", 0, 0.6765, 0.3331], ["N", "4b", 0.2246, 0.8224, 0.8881]], "relaxed_in": "r²SCAN", "starting_structure": "a calculated one from the Alexandria database"}, "values": {"host_band_gap_eV": 2.55, "stable_charges": [2, 1, 0, -1], "transition_levels": [{"charges": "+2/+1", "above_valence_band_eV": 1.34, "below_conduction_band_eV": 1.21}, {"charges": "+1/0", "above_valence_band_eV": 1.68, "below_conduction_band_eV": 0.88}, {"charges": "0/-1", "above_valence_band_eV": 2.42, "below_conduction_band_eV": 0.13}], "formation_energy_with_fermi_level_at_valence_band_top_eV": {"+2": 2.11, "+1": 3.45, "0": 5.13, "-1": 7.55, "-2": 10.31, "-3": null}, "formation_energy_with_fermi_level_in_mid_gap_eV": 4.67, "growth_for_these_energies": {"chemical_potentials_from_elements_at_0_K_eV": {"Si": -3.51}, "in_equilibrium_with": ["the phases into which the crystal would decompose, in its place", "elemental Sn", "elemental Zn", "solid ZnSiN₂ from the Materials Project", "solid ZnSnN₂ from the Materials Project"]}, "unpaired_electrons": {"+2": 0, "+1": 1, "0": 0, "-1": 1}, "capture_of_a_carrier": {"charge_before": 1, "captures": "hole", "zero_phonon_line_eV": 1.34, "relaxation_energy_eV": 0.57, "mean_phonon_energy_meV": 63, "huang_rhys_factor": 9.0, "classical_barrier_to_nonradiative_capture_eV": 0.26, "emission_peak_if_radiative_eV": 0.77, "emission_width_at_300_K_eV": 0.49}}, "ground_state": {"method": "r²SCAN", "program": "our DFT code", "energy_above_hull_meV_per_atom": 21, "magnetic_order": "none"}, "notes_on_the_results": {"notes": ["Aligned by the mean electrostatic potential, HSE06's valence-band top lies 0.69 eV below r²SCAN's, and its conduction-band bottom 0.24 eV above r²SCAN's, whose gap is 1.63 eV with the supercell's settings. These values leave out spin–orbit coupling, which hardly changes the ground state's gap. Unless it is said below, a deep level stays put while those edges move, so its depth changes by that edge's shift.", "At a charge of −1, with one unpaired electron and 52% of the atoms' spin on one N, one N atom nearby moves 1.9 Å, into the empty site, and then has 2 N at 1.35 to 1.42 Å. At a charge of 0, one N atom nearby moves 1.9 Å, into the empty site, and then has 3 N at 1.44 to 1.51 Å. At a charge of +1, with one unpaired electron and 43% of the atoms' spin on one N, one N atom nearby moves 2.2 Å, into the empty site, and then has 3 N at 1.39 to 1.43 Å. At a charge of +2, one N atom nearby moves 2.3 Å, into the empty site, and then has 3 N at 1.33 to 1.41 Å.", "By these energies the crystal can't form from N₂ at 1000 K and 1 bar (−1.03 eV for N), so, of the growths that its competing phases allow, the one that needs the least of that gas is taken, whether or not it is the best. These energies put the crystal 21 meV per atom above its competing phases of other formulas, which is within the functional's error, so it is taken as level with them, which narrows the chemical potentials' range or fixes them.", "At a charge of +1 the defect can capture a hole from the valence-band top, which frees 1.34 eV. The atoms then move, by 2.3 amu^½ Å in mass-weighted distance, and give 0.57 eV to phonons, so the emission peaks at 0.77 eV. Of that relaxation, 0.15 eV is the correction for the cell's size, mostly for the ions' polarisation beyond it. The motion and its forces are only those within the cell. By the forces that set off that motion, the phonons' mean energy is 63 meV, and so the Huang–Rhys factor is 9.0. That makes the band 0.45 eV wide at half its height in the cold, and 0.49 eV at 300 K. The two states' parabolas cross 0.26 eV up, which is the classical barrier to capture without light. Any error in HSE06's gap passes into these energies. Stiff modes rule the phonons' mean energy, so the Huang–Rhys factor is a lower bound. In our tests in GaN, this method's emission peaks were 0.15 to 0.9 eV too low.", "At a charge of −2 and −3, where it isn't stable, the last carriers may be the band's own, which only so small a cell holds near the defect. The size correction reaches 2.2 eV, so the energy at a charge of −3 is less sure. The level (0/−1) lies inside r²SCAN's own conduction band, and would leave the gap if it moved with that edge to HSE06's. At a charge of 0, +1 and +2 it has in effect become N on Si's site beside a vacancy of N. No barrier to that change was calculated, so a plain vacancy may persist, with other levels. Only the nearest neighbours are listed, so longer bonds may be left out. HSE06 often makes so wide a gap too narrow, by a few tenths of an eV or, in the widest, by over 2 eV, so levels may lie further from one edge or both than is given, and one just inside the true gap may be missed. The edges' error also passes into the formation energies of charged states, and of those with a shallow or localised carrier.", "Separate calculations, on this crystal or similar ones, suggest that, at a charge of −3 or −4, the vacancy may have a lower structure than this search found, in which an atom of another element has left its own site for the empty one. So the values that this is estimated to change most aren't given, and others may be off by some tenths of an eV. The other values and notes are for the structures that were found, which may persist behind a barrier that wasn't calculated."], "on_the_method": {"known_error": "This sort of defect wasn't checked systematically, but donors' levels deeper than 0.1 eV were 0.4 eV from measured ones on average, and anion vacancies' 0.6 eV; formation energies were 0.5 eV off for Schottky and Frenkel pairs, nearly all in halides, and a like calculation of neutral oxygen vacancies was 0.8 eV off."}}, "run_times": {"this_property": ["Our DFT code, r²SCAN single point (16 atoms, 48 k-points): 18 s on 4 vCPUs (Intel Xeon Platinum 8124M).", "Our DFT code, HSE06 single point (16 atoms, 54 k-points): 41 s on 16 vCPUs (AMD EPYC).", "Our DFT code, r²SCAN single point with band energies (16 atoms, 108 k-points, bands at 4 k-points): 18 s on 4 vCPUs (AMD EPYC).", "Our DFT code, r²SCAN DFPT Γ-point phonons, permittivity and Born charges with their ground state (16 atoms, 96 k-points, further k-points of its own for the field's response): 69 s on 16 vCPUs (AMD EPYC).", "pydefect, finite-size charge corrections, 55 runs: 2 to 4 s each on 4 vCPUs, summing to 2.2 min.", "Its runs, timed or not, include those on the perfect crystal, and any on an element, but not those behind its hull of competing phases."]}}